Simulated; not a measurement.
{"formula": "Y2Ti4In3C3", "space_group": "C2/c", "property": "orbital make-up of the electronic states", "method": {"name": "r²SCAN, with Löwdin's projections of the states", "program": "our DFT code", "known_error": "In our tests on 61 crystals, our DFT code and VASP agreed within 0.05 eV on a centre and 1 point on a share nine times in ten, but another choice of orbitals often changes a share by 10 to 60% of itself, and typically moves a centre by 0.1 eV, or by 0.3 for an early metal's d and 0.7 for a metal's p."}, "notes": ["Our DFT code projects the states on free atoms' orbitals, made orthogonal by Löwdin's method, and our own script averages over energy, so counts and shares are approximate.", "A shell's centre is the mean energy of the middle 80% of its filled states, over all its element's atoms, and its marks are the means around their 10% and 90% points. Its count includes its share of the bonds, so a formally empty shell has one too.", "Energies are from the Fermi level, and states are counted down to −17 eV. A shell may have gaps between its marks, so its centre is a mean and needn't be a level. Weight in a distant band can pull a mark far out, and the centre too.", "Densities of states are of both spins, and are converged to about 5%, except beside narrow peaks and in dips. Those at the Fermi level are averaged over about 0.1 eV, so beside a steep edge they take in its tail.", "The rest of the states lies in shells that aren't named, such as most elements' outer s, or in no orbital, as between the atoms. Most metals' empty p shells aren't projected on, so their neighbours' counts and shares take in part of that weight.", "The d shell of Y is wide enough to take in part of the neighbours' states, so its weight in the filled states and at the Fermi level can be too high.", "These states are calculated without spin–orbit coupling, which would split In 5p."], "structure": {"cell": {"a": 9.876, "b": 5.712, "c": 14.734, "beta": 103.09}, "sites": [["Y", "8f", 0.0437, 0.0803, 0.892], ["Ti", "8f", 0.1074, 0.4061, 0.0721], ["Ti", "8f", 0.2308, 0.4217, 0.4279], ["In", "4e", 0, 0.4448, 0.25], ["In", "8f", 0.2362, 0.152, 0.251], ["C", "4c", 0.25, 0.25, 0], ["C", "8f", 0.0888, 0.2661, 0.5001]], "relaxed_in": "r²SCAN", "starting_structure": "a calculated one from the Open Quantum Materials Database"}, "values": {"filled_shells": {"Y 4d": {"electrons_per_atom": 2.1, "centre_eV": null, "lower_mark_eV": null, "upper_mark_eV": -0.4}, "Ti 3d": {"electrons_per_atom": 2.7, "centre_eV": -2.14, "lower_mark_eV": null, "upper_mark_eV": -0.4}, "In 5s": {"electrons_per_atom": 1.0, "centre_eV": -6.18, "lower_mark_eV": -8.7, "upper_mark_eV": -2.4}, "In 5p": {"electrons_per_atom": 2.5, "centre_eV": null, "lower_mark_eV": null, "upper_mark_eV": -0.7}, "C 2p": {"electrons_per_atom": 3.4, "centre_eV": -3.0, "lower_mark_eV": -4.2, "upper_mark_eV": -2.0}}, "states_at_the_fermi_level_per_eV_per_atom": 0.37, "mean_states_per_eV_per_atom_in_ranges_from_the_fermi_level": {"−1.5 to 0 eV": 0.5, "−0.3 to 0 eV": 0.36, "0 to 0.3 eV": 0.43, "0 to 1.5 eV": 0.54}, "shares_at_the_fermi_level_percent": {"Ti 3d": 61, "Y 4d": 20, "In 5p": 10, "C 2p": 4, "In 5s": 1, "the rest": 4}, "states_at_the_fermi_level_per_eV_per_atom_of_its_element": {"Y 4d": 0.44, "Ti 3d": 0.69, "In 5s": 0.019, "In 5p": 0.15, "C 2p": 0.057}}, "ground_state": {"method": "r²SCAN", "program": "our DFT code", "energy_above_hull_meV_per_atom": 85, "magnetic_order": "none"}, "notes_on_the_results": {"notes": ["Part of Y 4d lies far down, among the s bands, which pull its lower mark down to −8.2 eV, and can pull its centre too, which comes out at −2.54 eV, so neither is given as a value.", "Part of In 5p lies far down, among the s bands, which pull its lower mark down to −7.2 eV, and can pull its centre too, which comes out at −2.85 eV, so neither is given as a value.", "Part of Ti 3d lies far down, among the s bands, which pull its lower mark down to −5.9 eV, so that isn't given as a value.", "Within 1.5 eV of the Fermi level the density of states, per eV and atom and averaged over about 0.1 eV, is highest (0.82) at −0.80 eV. It stays above half of that from −1.33 to −0.28 eV. Within 1.5 eV of the Fermi level it is lowest (0.31) at −1.45 eV."]}, "run_times": {"this_property": ["Our DFT code, r²SCAN single point with density of states (24 atoms, 8×8×8 k-mesh, 14×14×14 k-mesh for the density of states): 12 min on 16 vCPUs (Intel Xeon)."]}}